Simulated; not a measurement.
{"formula": "MnRuAs6", "space_group": "C2/m", "property": "plasma frequency and Fermi velocity", "method": {"name": "r²SCAN", "program": "The DFT code and BoltzTraP2 26.3.1", "known_error": "In our tests on 28 metals, its plasma frequencies missed the measured ones by 13% in the median and were mostly too high, most of all in the magnets Fe and FeSn, at 1.7 and 2.6 times the measured."}, "notes": ["BoltzTraP2 interpolated the bands from 205 irreducible k-points. The sums over the Fermi surface are at 300 K, without spin–orbit coupling. The plasma frequency is Drude's, unscreened. All electrons are taken to have one mean free path λ, which isn't calculated. Correlations that make electrons heavier are left out.", "These are the figures of the magnetic order that is given, and can change much with that order.", "The remaining notes are on the crystal's structure and ground state.", "r²SCAN can give a metal moments that are too large, or that the real one lacks, and can choose the wrong order."], "caution": "Some of these results are doubtful; see the notes after them.", "values": {"plasma_frequency_eV": 1.11, "rms_fermi_velocity_1e5_m_per_s": 3.62, "resistivity_times_mean_free_path_1e-16_ohm_m2": 162, "lowest_plasma_frequency_eV": 1.06, "highest_plasma_frequency_eV": 1.17, "resistivity_times_mean_free_path_along_best_axis_1e-16_ohm_m2": 137, "resistivity_times_mean_free_path_along_worst_axis_1e-16_ohm_m2": 193, "spin_polarisation_of_current_percent": -61}, "structure": {"cell": {"a": 12.097, "b": 8.551, "c": 8.574, "beta": 134.88}, "sites": [["Mn", "4e", 0.25, 0.25, 0], ["Ru", "4f", 0.25, 0.25, 0.5], ["As", "4i", 0.1428, 0, 0.7867], ["As", "4i", 0.1594, 0, 0.5145], ["As", "8j", 0.0049, 0.355, 0.355], ["As", "8j", 0.1444, 0.1503, 0.15]], "relaxed_in": "r²SCAN", "starting_structure": "a calculated one from the Alexandria database"}, "ground_state": {"method": "r²SCAN", "program": "dft", "energy_above_hull_meV_per_atom": 21, "magnetic_order": "ferromagnetic", "kind_of_order_is_decided_in_this_method": false}, "notes_on_the_results": {"notes": ["The plasma frequency is 1.17 eV at 20° from c, 1.09 along b and 1.06 at 20° from the normal to the bc plane, with a root mean square of 1.11.", "The resistivity times λ is 137 × 10⁻¹⁶ Ω m² at 14° from the normal to the ab plane, 166 along b and 193 at 14° from a, with a harmonic mean of 162.", "The mean plasma frequency is 0.49 eV for the majority spin and 0.99 eV for the minority spin, which add in squares. In these sums the two spins have 0.02 and 0.05 states per eV and atom, with root-mean-square velocities of 3.20 and 3.75 × 10⁵ m/s. With one relaxation time, the current's spin polarisation is 61%, in favour of the minority spin.", "In this method it has few carriers, whose number rests on a slight overlap of the bands, so these figures are only rough.", "The remaining notes are on the crystal's structure and ground state.", "The magnetic order is undecided, since the lowest states are too close to rank with confidence."]}, "run_times": {"this_property": ["r²SCAN single point with band energies, 3 runs (16 atoms, 256 k-points, spin-polarised): from 63 s (bands at 78 k-points) to 2.2 min (bands at 205 k-points) on 16 vCPUs, summing to 5.2 min.", "BoltzTraP2, band interpolation and Boltzmann transport, 2 runs (16 atoms, 7 bands): 3 s (78 irreducible k-points) and 3 s (205 irreducible k-points) on 4 vCPUs (AMD EPYC).", "Together these used 83 vCPU-minutes."]}}